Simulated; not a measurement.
{"formula": "DyCuSn", "space_group": "P6_3/mmc", "property": "Seebeck coefficient against doping and temperature", "of": {"carriers": "electrons"}, "method": {"name": "Boltzmann equation at a constant relaxation time, on HSE06's bands without spin–orbit coupling, as our own script fitted them to its levels and r²SCAN's", "program": "Our DFT code and BoltzTraP2 26.3.1", "known_error": "In our tests on five undoped semimetals at 300 K, it had the wrong sign in two, and missed the measured coefficients by 8 to 79 μV/K, while it gave another, Fe₂VAl, a false gap of about 1 eV. In later tests with our DFT code on ScAs and WSi₂, whose bands overlap by over 1 eV, it had the right signs, and missed their small coefficients by up to 7 μV/K. Our only test on a doped crystal whose bands overlap by over 0.1 eV in r²SCAN was Cu₃SbSe₄, which is really a semiconductor, and there it missed measured coefficients by up to 370 μV/K. Those tests were with spin–orbit coupling."}, "notes": ["Each mass is that of one parabolic band with as many electrons and the same conductivity or Seebeck coefficient. Those are of the electrons alone, and count the undoped crystal's own among them.", "The values without an axis are for grains of all orientations side by side.", "While one sign of carrier conducts, the coefficient depends on how the relaxation time changes with energy, and not on its length. The second set of values has scattering in proportion to the density of states, which in doped crystals missed measurements by more, nearly always falling short, and sometimes had the wrong sign. Among undoped semimetals it had the measured sign in CoSi, NbP, NbAs, TaAs and ScAs, but on r²SCAN's bands not in Fe₂VAl.", "Doping only moves the Fermi level in the static crystal's bands, which is crude at 10²¹ per cm³. Phonon drag and polarons are left out, and whether the crystal can be so doped or so heated isn't calculated.", "The remaining notes are on the crystal's structure and ground state.", "A real form can lie above another if it is made at high pressure or temperature. DFT can also misrank two forms, as r²SCAN puts rutile above anatase, and hcp Co above bcc.", "Dy is calculated as trivalent, with its 4f electrons held in the core, so their moment and levels are left out. Its PAW file is pslibrary's, regenerated with an added f projector that was set by agreement with VASP.", "The ground state's values with spin–orbit coupling are our DFT code's without it, plus the changes that VASP finds in r²SCAN, since our DFT code can't add it with our PAW files that hold 4f electrons in the core."], "caution": "Some of these results are doubtful; see the notes after them.", "values": {"net_doping_per_cm3": [1e+18, 1e+19, 1e+20, 1e+21], "seebeck_coefficient_microvolt_per_K": {"300 K": [-3, -3, -3, -3], "600 K": [-7, -7, -7, -6], "900 K": [-10, -10, -10, -11]}, "seebeck_coefficient_with_scattering_by_density_of_states_microvolt_per_K": {"300 K": [6, 6, 6, 10], "600 K": [9, 9, 10, 16], "900 K": [11, 11, 12, 18]}, "seebeck_coefficient_by_axis_microvolt_per_K": {"a": {"300 K": [-5, -5, -5, -4], "600 K": [-10, -10, -10, -9], "900 K": [-15, -15, -15, -13]}, "c": {"300 K": [6, 6, 6, 5], "600 K": [10, 10, 10, 6], "900 K": [12, 12, 11, 0]}}, "conductivity_over_relaxation_time_1e18_per_ohm_m_s": {"300 K": [230, 230, 230, 240], "600 K": [230, 230, 230, 240], "900 K": [230, 230, 230, 240]}, "conductivity_over_relaxation_time_by_axis_1e18_per_ohm_m_s": {"a": {"300 K": [280, 280, 280, 300], "600 K": [280, 280, 280, 300], "900 K": [280, 280, 280, 290]}, "c": {"300 K": [120, 120, 120, 110], "600 K": [120, 120, 120, 110], "900 K": [120, 120, 120, 120]}}, "undoped_seebeck_coefficient_microvolt_per_K": {"300 K": -3, "600 K": -7, "900 K": -10}, "undoped_seebeck_coefficient_with_scattering_by_density_of_states_microvolt_per_K": {"300 K": 6, "600 K": 9, "900 K": 11}, "undoped_seebeck_coefficient_by_axis_microvolt_per_K": {"a": {"300 K": -5, "600 K": -10, "900 K": -15}, "c": {"300 K": 6, "600 K": 10, "900 K": 12}}, "undoped_conductivity_over_relaxation_time_1e18_per_ohm_m_s": {"300 K": 230, "600 K": 230, "900 K": 230}, "undoped_conductivity_over_relaxation_time_by_axis_1e18_per_ohm_m_s": {"a": {"300 K": 280, "600 K": 280, "900 K": 280}, "c": {"300 K": 120, "600 K": 120, "900 K": 120}}, "undoped_carriers_of_each_sign_per_cm3": {"300 K": 1.3e+21, "600 K": 1.3e+21, "900 K": 1.4e+21}, "fermi_level_above_the_conduction_band_bottom_eV": {"300 K": [0.43, 0.43, 0.44, 0.53], "600 K": [0.43, 0.43, 0.44, 0.52], "900 K": [0.42, 0.42, 0.43, 0.52]}, "conductivity_mass_in_electron_masses": {"300 K": [0.29, 0.29, 0.3, 0.35], "600 K": [0.3, 0.3, 0.31, 0.36], "900 K": [0.32, 0.32, 0.33, 0.38]}, "seebeck_mass_in_electron_masses": {"300 K": [0.76, 0.76, 0.77, 0.81], "600 K": [0.79, 0.8, 0.8, 0.81], "900 K": [0.82, 0.82, 0.82, 0.85]}, "highest_power_factor_over_relaxation_time_1e10_W_per_m_K2_s": {"300 K": 0.21, "600 K": 1.0, "900 K": 2.8}, "doping_at_that_power_factor_per_cm3": {"300 K": 3e+20, "600 K": 1e+17, "900 K": 1e+21}, "seebeck_coefficient_at_that_power_factor_microvolt_per_K": {"300 K": -3, "600 K": -7, "900 K": -11}, "overlap_of_these_bands_eV": 1.49}, "structure": {"cell": {"a": 4.466, "c": 7.507}, "sites": [["Dy", "2a", 0, 0, 0], ["Cu", "2c", "1/3", "2/3", 0.25], ["Sn", "2d", "1/3", "2/3", 0.75]], "relaxed_in": "r²SCAN", "starting_structure": "a calculated one from the Materials Project"}, "ground_state": {"method": "r²SCAN", "program": "our DFT code", "energy_above_hull_meV_per_atom": 52, "magnetic_order_without_4f_moments": "none"}, "notes_on_the_results": {"notes": ["The bands are r²SCAN's, corrected by a fit to HSE06's own levels at 58 k-points. Near the edges the fit misses a point that is left out of it by about 3 meV, on average.", "The bands have an overlap of 1.49 eV, against an overlap of 1.29 eV in r²SCAN. A narrow gap or an overlap can change much with the method, and these results with it. The 4f electrons of Dy are held in the core. That leaves out their moments, which would scatter the carriers, and their levels, which may lie in the gap and trap them.", "Within 0.3 eV of their bottom, the conduction bands have minima at M (3 valleys). Valleys with a barrier of under 15 meV between them count as one.", "These bands leave out spin–orbit coupling, which our DFT code can't give with the PAW files that we made to hold 4f in the core. It would change the coefficient wherever it splits or moves a band's edge. In VASP's r²SCAN, the bands have an overlap of 1.29 eV with it, and an overlap of 1.29 eV without.", "BoltzTraP2 interpolated the bands from 715 k-points that symmetry leaves distinct, and misses further points in and around the overlap by about 10 meV.", "If the real crystal has a gap, even HSE06 may leave it too narrow or closed, since the structure was relaxed without one, which can move the bonds that set it.", "The undoped crystal's own electrons and holes change the coefficient by 10 μV/K or more up to 10²¹ per cm³ at 300 K, up to 10²¹ at 600 K and up to 10²¹ at 900 K, and the second set's often at heavier doping and lower temperature too. Those values hang on the overlap, and on giving electrons and holes the same relaxation time.", "The undoped values hang on the overlap, and the coefficient above all on the assumption that electrons and holes have the same relaxation time. At 300, 600 and 900 K the two sets disagree even in its sign, so the bands alone don't settle it.", "The highest power factor is sought among the dopings of 10¹⁷ to 10²¹ per cm³ that give the coefficient the carriers' own sign, and leave the Fermi level within 0.5 eV of the overlap. At 600 and 900 K it is still rising at one of those limits. At 300, 600 and 900 K its coefficient is under 100 μV/K in size, so the carriers' own conduction of heat would leave a poor thermoelectric.", "The remaining notes are on the crystal's structure and ground state.", "The crystal lies 52 meV per atom above another structure of this formula, one from the Materials Project in space group P6_3mc."]}, "run_times": {"this_property": ["Our DFT code, r²SCAN single point with band energies, 7 runs (6 atoms, 486 k-points): from 11 s (bands at 14 k-points) to 28 s (bands at 218 k-points) on 4 vCPUs (Intel Xeon), summing to 2.4 min.", "Gaussian-process model of a hybrid's correction to the bands, 3 runs: 1 s each on 4 vCPUs (AMD EPYC), summing to 3 s.", "Our DFT code, HSE06 single point with band energies, 2 runs (6 atoms, 75 k-points, light settings): 71 s (bands at 20 k-points) and 2.3 min (bands at 28 k-points) on 16 vCPUs.", "BoltzTraP2, band interpolation and Boltzmann transport (6 atoms, 11 bands, 715 irreducible k-points): 22 s on 4 vCPUs (AMD EPYC).", "BoltzTraP2, band interpolation and search for valleys (6 atoms, 11 bands, 715 irreducible k-points): 18 s on 4 vCPUs (AMD EPYC).", "Together these used 68 vCPU-minutes."]}}